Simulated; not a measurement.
{"formula": "Ba2Ca2Bi3", "space_group": "C2/m", "property": "band gap under pressure", "method": {"name": "r²SCAN+rVV10, from cells of slightly less and more volume with the shape and atoms relaxed, at 0 K", "program": "dft", "known_error": "In our tests of r²SCAN on nine mostly stiff crystals without moments, the gap's dE/d ln V was on average 1.0 eV from the measured one and its dE/dP 7 meV per GPa, though a soft crystal's error per GPa can be many times that."}, "notes": ["The remaining notes are on the crystal's structure and ground state.", "The ground state's two gaps alone don't show whether spin–orbit coupling has inverted the bands.", "Without spin–orbit coupling, the gap in r²SCAN+rVV10 of a compound of Pb, Bi or Po can be far wider than the real one, as it is in PbTe and Bi₂Te₃.", "With spin–orbit coupling a gap in r²SCAN+rVV10 is usually too narrow, unless the bands are inverted, so it needn't be nearer the real one than the gap without."], "caution": "Some of these results are doubtful; see the notes after them.", "values": {"gap_slope_with_pressure_meV_per_GPa": 56.4, "gap_slope_with_log_volume_eV": -1.49, "least_direct_gap_slope_with_log_volume_eV": -1.69, "hydrostatic_bulk_modulus_GPa": 26.5}, "structure": {"cell": {"a": 18.502, "b": 5.262, "c": 14.513, "beta": 127.23}, "sites": [["Ba", "4i", 0.1109, 0, 0.4626], ["Ba", "4i", 0.2302, 0, 0.8236], ["Ca", "4i", 0.0917, 0, 0.1641], ["Ca", "4i", 0.4439, 0, 0.1743], ["Bi", "4i", 0.1312, 0, 0.9784], ["Bi", "4i", 0.3464, 0, 0.6847], ["Bi", "4i", 0.4141, 0, 0.3756]], "relaxed_in": "r²SCAN+rVV10", "starting_structure": "a calculated one from the Alexandria database"}, "ground_state": {"method": "r²SCAN+rVV10", "program": "dft", "energy_above_hull_meV_per_atom": 45, "band_gap_eV": 0.67, "band_gap_with_spin_orbit_eV": 0.44, "magnetic_order": "none"}, "notes_on_the_results": {"notes": ["With 2% less and more volume (steps of 0.02 in ln V), and the shape and atoms relaxed, the pressure changes by +0.54 and −0.52 GPa, which is a bulk modulus of 26.5 GPa. Each 1% of volume changes a by 0.57%, b by 0.11% and c by 0.22%, and the angles too.", "The r²SCAN+rVV10 gap changes by +29 meV when squeezed and by −31 meV when stretched, so dE/d ln V is −1.49 eV and dE/dP is 56.4 meV per GPa.", "The least direct gap changes by +34 meV when squeezed and by −34 meV when stretched, so its dE/d ln V is −1.69 eV and its dE/dP is 64.0 meV per GPa.", "Spin–orbit coupling may invert the bands, and these values, which leave it out, could then be far off."]}, "run_times": {"this_property": ["r²SCAN+rVV10 relaxation in a fixed cell, 9 runs (14 atoms, 81 k-points): from 17 s (3 steps) to 46 s (5 steps) on 16 vCPUs, summing to 4.6 min.", "r²SCAN+rVV10 single point with band energies, 3 runs (14 atoms, 48 k-points): from 14 s (bands at 39 k-points) to 20 s (bands at 29 k-points) on 16 vCPUs (Intel Xeon), summing to 52 s.", "Together these used 87 vCPU-minutes."]}}